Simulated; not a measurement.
{"formula": "CsScSnI6", "space_group": "P312", "property": "Bader charges", "method": {"name": "r²SCAN+rVV10, with Bader's analysis of the density", "program": "our DFT code", "known_error": "In our tests on over 100 crystals, our DFT code's and VASP's mean charges of an element differed by 0.01 e in the median, and by about 0.3 e at most, in perchlorates, where our DFT code's match a calculation with all the electrons."}, "notes": ["A Bader charge is not an oxidation state: in a salt it's usually smaller, and in an alloy it also counts how the atoms share the space.", "Our own script averages the atoms' charges, and gives any maximum of the density on a bond between two like atoms of a non-metal or metalloid to those atoms.", "The values leave out spin–orbit coupling.", "The remaining notes are on the crystal's structure and ground state.", "The gap of a halide in r²SCAN+rVV10 is typically 25 to 35% too narrow, by our tests.", "With spin–orbit coupling a gap in r²SCAN+rVV10 is usually too narrow, so it needn't be nearer the real one than the gap without."], "structure": {"cell": {"a": 7.814, "c": 8.285}, "sites": [["Cs", "1a", 0, 0, 0], ["Sc", "1d", "1/3", "2/3", 0.5], ["Sn", "1f", "2/3", "1/3", 0.5], ["I", "6l", 0.0246, 0.3781, 0.294]], "relaxed_in": "r²SCAN+rVV10", "starting_structure": "a calculated one from the Alexandria database"}, "values": {"mean_charges_e": {"Cs": 0.84, "Sc": 1.81, "Sn": 1.01, "I": -0.61}, "mean_basin_volumes_Å3": {"Cs": 41.0, "Sc": 11.5, "Sn": 24.8, "I": 53.0}}, "ground_state": {"method": "r²SCAN+rVV10", "program": "our DFT code", "energy_above_hull_meV_per_atom": 57, "magnetic_order": "none"}, "notes_on_the_results": {"notes": ["The basins leave out 10% of the cell, where the density is under 0.001 electrons per bohr³."]}, "run_times": {"this_property": ["Our DFT code, r²SCAN+rVV10 single point with Bader charges (9 atoms, 5×5×5 k-mesh): 52 s on 4 vCPUs (Intel Xeon)."]}}